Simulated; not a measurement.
{"formula": "KTlHgSe2", "space_group": "Pccm", "property": "Bader charges", "method": {"name": "r²SCAN+rVV10, with Bader's analysis of the density", "program": "our DFT code", "known_error": "In our tests on over 100 crystals, our DFT code's and VASP's mean charges of an element differed by 0.01 e in the median, and by about 0.3 e at most, in perchlorates, where our DFT code's match a calculation with all the electrons."}, "notes": ["A Bader charge is not an oxidation state: in a salt it's usually smaller, and in an alloy it also counts how the atoms share the space.", "Our own script averages the atoms' charges, and gives any maximum of the density on a bond between two like atoms of a non-metal or metalloid to those atoms.", "The values leave out spin–orbit coupling.", "The remaining notes are on the crystal's structure and ground state.", "The gap in r²SCAN+rVV10 is typically 20 to 30% too narrow, by our tests.", "With spin–orbit coupling a gap in r²SCAN+rVV10 is usually too narrow, so it needn't be nearer the real one than the gap without."], "structure": {"cell": {"a": 6.747, "b": 7.366, "c": 8.35}, "sites": [["K", "2e", 0, 0, 0.25], ["Tl", "2h", 0.5, 0.5, 0.25], ["Hg", "2c", 0, 0.5, 0], ["Se", "4q", 0.2433, 0.2556, 0]], "relaxed_in": "r²SCAN+rVV10", "starting_structure": "a calculated one from the Alexandria database"}, "values": {"mean_charges_e": {"K": 0.81, "Tl": 0.52, "Hg": 0.23, "Se": -0.78}, "mean_basin_volumes_Å3": {"K": 24.0, "Tl": 36.8, "Hg": 35.7, "Se": 42.2}}, "ground_state": {"method": "r²SCAN+rVV10", "program": "our DFT code", "energy_above_hull_meV_per_atom": 128, "magnetic_order": "none"}, "notes_on_the_results": {"notes": ["The basins leave out 13% of the cell, where the density is under 0.001 electrons per bohr³."]}, "run_times": {"this_property": ["Our DFT code, r²SCAN+rVV10 single point with Bader charges (10 atoms, 96 k-points): 56 s on 4 vCPUs (Intel Xeon)."]}}